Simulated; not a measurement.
{"formula": "AgSnGeO5", "space_group": "C2/c", "property": "relaxed structure and formation energy", "method": {"name": "r²SCAN", "program": "dft", "known_error": "On oxides and halides in our tests, it missed measured formation enthalpies by 0.07 eV per atom and volumes by 1% on average. Its competing phases and elements may have used any of our builds. Put on one zero, their energies agreed within 0.13 meV per atom in nine of ten, but about one magnetic run in fifty ended in another state."}, "notes": ["A learned potential took the relaxation's first steps, and DFT finished it. No distortion of lower symmetry was looked for, except any that an order of spins or orbitals brings, so the crystal may be unstable against one.", "The values with spin–orbit coupling rest on a further run, with no atom moved and the spins started along c. All the others leave it out.", "The hull is built from a list of measured and predicted phases of these elements, in the same method. Most of those were relaxed by a learned potential and then loosely by DFT, which in a few left the potential's cell as it was.", "In our tests the cohesive energies of 22 transition metals missed by 0.4 eV per atom on average, and a compound carries its elements' errors in proportion.", "A label such as O1 counts that element's sites, in the structure's order.", "Our list of phases has no other structure of this formula, so none was compared.", "Its gap is called direct or indirect in the zone of the magnetic cell, which is twice as large as the crystal's primitive cell and folds its bands.", "r²SCAN can choose the wrong magnetic order, or give one to a crystal that really has none."], "caution": "Some of these results are doubtful; see the notes after them.", "structure": {"cell": {"a": 6.484, "b": 9.037, "c": 7.499, "beta": 113.47}, "sites": [["Ag", "4e", 0, 0.3231, 0.25], ["Sn", "4a", 0, 0, 0], ["Ge", "4e", 0, 0.6863, 0.25], ["O", "4e", 0, 0.0886, 0.25], ["O", "8f", 0.1372, 0.1957, 0.6425], ["O", "8f", 0.1783, 0.4298, 0.9305]], "relaxed_in": "r²SCAN", "before_relaxation": {"source": "a calculated one from the Alexandria database", "space_group": "C2/c", "cell": {"a": 6.603, "b": 9.153, "c": 7.648, "beta": 113.91}, "sites": [["Ag", "4e", 0, 0.3225, 0.25], ["Sn", "4a", 0, 0, 0], ["Ge", "4e", 0, 0.6862, 0.25], ["O", "4e", 0, 0.0872, 0.25], ["O", "8f", 0.1356, 0.1966, 0.6417], ["O", "8f", 0.1782, 0.4308, 0.929]]}}, "values": {"formation_energy_eV_per_atom": -1.36, "energy_above_hull_meV_per_atom": 62, "cohesive_energy_eV_per_atom": 4.39, "band_gap_eV": 0.86, "gap_is_direct": false, "least_direct_gap_eV": 0.93, "density_g_per_cm3": 6.25, "volume_Å3_per_atom": 12.6, "magnetic_order": "antiferromagnetic", "kind_of_order_is_decided_in_this_method": true, "net_moment_μB_per_formula_unit": 0.0, "formation_energy_with_spin_orbit_eV_per_atom": -1.357, "band_gap_with_spin_orbit_eV": 0.85, "dimensions_of_bonding": 3, "is_polar": false, "nearest_neighbours_Å": {"Ge–O": 1.74, "Sn–O": 2.04, "Ag–O": 2.12}, "neighbours": {"Ag": "7 O (3 at 2.12 to 2.17, 2 at 2.63 and 2 at 2.95 Å) [2 more O at 3.20 Å]", "Sn": "6 O (4 at 2.04 and 2 at 2.07 Å) [SnO₆ octahedron]", "Ge": "4 O (2 at 1.74 and 2 at 1.77 Å) [GeO₄ tetrahedron, angles 106 to 115°]", "O1": "2 Sn at 2.04 Å and 1 Ag at 2.12 Å", "O2": "1 Ge at 1.77 Å, 1 Sn at 2.07 Å and 2 Ag at 2.17 and 2.95 Å", "O3": "1 Ge at 1.74 Å, 1 Sn at 2.04 Å (Ge–O–Sn 133°) and 1 Ag at 2.63 Å"}, "shortest_distances_of_other_pairs_Å": {"Ag–Ge": 3.28, "Sn–Ge": 3.4, "Ag–Sn": 3.43, "Sn–Sn": 3.75}, "lowest_mixture_of_other_formulas": [{"formula": "GeO2", "space_group": "P4_2/mnm", "share_of_atoms": 0.375, "formation_energy_eV_per_atom": -1.818, "structure_is_from": "the Materials Project"}, {"formula": "SnO2", "space_group": "P4_2/mnm", "share_of_atoms": 0.375, "formation_energy_eV_per_atom": -1.869, "structure_is_from": "the Materials Project"}, {"formula": "AgO", "space_group": "P2_1/c", "share_of_atoms": 0.25, "formation_energy_eV_per_atom": -0.156, "structure_is_from": "the Materials Project"}], "energy_above_that_mixture_meV_per_atom": 62}, "notes_on_the_results": {"notes": ["Through its 7 O, Ag shares edges with 2 Ag, 4 Sn and 1 Ge, and corners with 4 Ge. Through its 6 O, Sn shares edges with 4 Ag, and corners with 2 Sn (Sn–O–Sn 134°) and 4 Ge. Through its 4 O, Ge shares an edge with 1 Ag, and corners with 4 Ag and 4 Sn.", "The formation energy is relative to fcc Ag, grey Sn, diamond Ge and O₂ molecules.", "Without a U, the gap in r²SCAN of a compound with moments on an open d shell can be several times too narrow."]}, "run_times": {"relaxation_and_ground_state": ["The learned potential PET-MAD, first guess at the structure, which DFT may not use (16 atoms): 17 s on 4 vCPUs (AMD EPYC).", "r²SCAN single point, 2 runs (16 atoms): 11 s (100 k-points, light settings) and 18 s (48 k-points, spin-polarised) on 4 vCPUs (AMD EPYC).", "r²SCAN single point, 17 runs (spin-polarised): from 7 s (16 atoms, 96 k-points, light settings) to 22 s (32 atoms, 96 k-points) on 16 vCPUs (AMD EPYC), summing to 3.4 min.", "r²SCAN relaxation (16 atoms, 100 k-points, spin-polarised, 6 steps): 18 s on 16 vCPUs (AMD EPYC).", "r²SCAN single point with band energies, 4 runs (32 atoms, spin-polarised): from 16 s (40 k-points, bands at 13 k-points) to 61 s (96 k-points, bands at 123 k-points) on 16 vCPUs (AMD EPYC), summing to 2.4 min.", "r²SCAN+SOC single point with band energies (32 atoms, 40 k-points, bands at 13 k-points): 55 s on 16 vCPUs (AMD EPYC).", "Together these used 1.9 vCPU-hours."]}}